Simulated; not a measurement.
{"formula": "Ba2ZnGa", "space_group": "R3m", "property": "relaxed structure and formation energy", "method": {"name": "r²SCAN+rVV10", "program": "dft", "known_error": "On layered crystals in our tests, it missed measured formation enthalpies by 0.08 eV per atom and volumes by 1.9% on average. Its competing phases and elements may have used any of our builds. Put on one zero, their energies agreed within 0.13 meV per atom in nine of ten, but about one magnetic run in fifty ended in another state."}, "notes": ["A learned potential took the relaxation's first steps, and DFT finished it. No distortion of lower symmetry was looked for, except any that an order of spins or orbitals brings, so the crystal may be unstable against one.", "The states at the Fermi level are averaged over about 0.1 eV.", "A label such as Ba1 counts that element's sites, in the structure's order.", "The formation energy is relative to bcc Ba, hcp Zn and α-Ga."], "caution": "Some of these results are doubtful; see the notes after them.", "structure": {"cell": {"a": 4.555, "c": 26.052}, "sites": [["Ba", "3a", 0, 0, 0], ["Ba", "3a", 0, 0, 0.169], ["Zn", "3a", 0, 0, 0.4179], ["Ga", "3a", 0, 0, 0.7517]], "relaxed_in": "r²SCAN+rVV10", "before_relaxation": {"source": "a calculated one from the Alexandria database", "space_group": "R3m", "cell": {"a": 4.543, "c": 26.832}, "sites": [["Ba", "3a", 0, 0, 0], ["Ba", "3a", 0, 0, 0.1732], ["Zn", "3a", 0, 0, 0.4202], ["Ga", "3a", 0, 0, 0.7536]]}}, "values": {"formation_energy_eV_per_atom": -0.328, "energy_above_hull_meV_per_atom": 16, "cohesive_energy_eV_per_atom": 2.62, "band_gap_eV": 0.0, "states_at_fermi_level_per_eV_per_atom": 0.56, "unenhanced_sommerfeld_coefficient_mJ_per_K2_per_mol_of_atoms": 1.33, "density_g_per_cm3": 4.36, "volume_Å3_per_atom": 39.0, "magnetic_order": "antiferromagnetic", "kind_of_order_is_decided_in_this_method": true, "net_moment_μB_per_formula_unit": 0.0, "dimensions_of_bonding": 2, "is_polar": true, "nearest_neighbours_Å": {"Zn–Ga": 2.63, "Ba–Ga": 3.42, "Ba–Zn": 3.43}, "neighbours": {"Ba1": "3 Zn at 3.43 Å and 3 Ga at 3.44 Å", "Ba2": "3 Ga at 3.42 Å and 3 Zn at 3.43 Å", "Zn": "3 Ga at 2.63 Å and 6 Ba at 3.43 Å", "Ga": "3 Zn at 2.63 Å and 6 Ba (3 at 3.42 and 3 at 3.44 Å)"}, "lowest_mixture_of_other_formulas": [{"formula": "Ba2Zn3", "space_group": "Immm", "share_of_atoms": 0.417, "formation_energy_eV_per_atom": -0.208, "structure_is_from": "Alexandria"}, {"formula": "Ba3Ga2", "space_group": "C2/c", "share_of_atoms": 0.333, "formation_energy_eV_per_atom": -0.416, "structure_is_by_analogy": true}, {"formula": "Ba8Ga7", "space_group": "P2_13", "share_of_atoms": 0.25, "formation_energy_eV_per_atom": -0.475, "structure_is_from": "the Materials Project"}], "energy_above_that_mixture_meV_per_atom": 16}, "notes_on_the_results": {"notes": ["The hull is built from a list of measured and predicted phases of these elements, in the same method. Most of those were relaxed by a learned potential and then loosely by DFT, which in a few left the potential's cell as it was. Unlike the crystal, the competing phases and elements weren't searched for opposed orders of spins that no one atom holds, which could lower some of them.", "The strongest bonds, judged by their lengths, form layers, and the shortest contact between those is Ba–Ba at 5.02 Å.", "Another structure of this formula, one from Alexandria in space group P2_1/m, lies 10 meV per atom below the crystal. That structure has a formation energy of −0.338 eV per atom and 33.6 Å³ per atom, and is listed with 8 atoms in its primitive cell. On its own mesh of k-points, that structure's gap is zero in r²SCAN+rVV10.", "Each spin is spread over several atoms or lies between them. The spin density's absolute value adds up to 0.70 μB per formula unit, and the moments within atomic spheres, without their signs, to 0.06. The state that counts as parallel spins has a net moment of 0.96 μB per formula unit. DFT often gives a metal weak moments that the real one lacks, so this one's may not be real.", "In its magnetic order, a distortion strains the crystal by up to 1.0% and shifts atoms by up to 0.05 Å, which is averaged out in the structure that is given."]}, "run_times": {"relaxation_and_ground_state": ["The learned potential PET-MAD, first guess at the structure, which DFT may not use (4 atoms): 11 s on 4 vCPUs (AMD EPYC).", "r²SCAN+rVV10 single point, 7 runs: from 7 s (4 atoms, 256 k-points, light settings) to 30 s (8 atoms, 128 k-points, spin-polarised, light settings) on 4 vCPUs (AMD EPYC), summing to 2.1 min.", "r²SCAN+rVV10 single point, 2 runs (8 atoms, 128 k-points, spin-polarised, light settings): 13 to 18 s each on 16 vCPUs (AMD EPYC).", "r²SCAN+rVV10 relaxation, 3 runs (4 atoms): from 25 s (1,350 k-points, 7 steps) to 57 s (1,350 k-points, spin-polarised, 5 steps) on 16 vCPUs (AMD EPYC), summing to 1.9 min.", "r²SCAN+rVV10 relaxation (4 atoms, 256 k-points, 6 steps): 17 s on 4 vCPUs (AMD EPYC).", "r²SCAN+rVV10 single point, 11 runs (spin-polarised, light settings): from 7 s (4 atoms, 108 k-points) to 26 s (8 atoms, 64 k-points) on 4 vCPUs (Intel Xeon), summing to 2.7 min.", "r²SCAN+rVV10 single point, 4 runs (8 atoms, spin-polarised): from 2.2 min to 4.0 min (both of those: 968 k-points) on 16 vCPUs (Intel Xeon), summing to 12 min.", "r²SCAN+rVV10 relaxation (8 atoms, 968 k-points, spin-polarised, 6 steps): 6.5 min on 16 vCPUs (Intel Xeon).", "r²SCAN+rVV10 single point with band energies (8 atoms, 968 k-points, bands at 225 k-points, spin-polarised): 4.8 min on 16 vCPUs (Intel Xeon).", "Together these used 7.2 vCPU-hours."]}}